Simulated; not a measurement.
{"title": "The residual resistivity of Ir (fcc) with Al on sites of Ir, 5.8 for each 100 of all its sites", "composition, at.%": {"Ir": 94.2, "Al": 5.8}, "the perfect crystal": "Ir (fcc), Fm-3m (225)", "series": ["The residual resistivity of Ir (fcc) with Al on sites of Ir", "The residual resistivity of Ir (fcc) with defects, about 6 for each 100 of all the crystal's sites", "The residual resistivity of metals with Al on sites of the host, about 6 for each 100 of all the crystal's sites"], "method": "The Kubo–Greenwood formula, summed by our own script on the levels and velocities of plane-wave PAW DFT in VASP 6.6.1, in r²SCAN, PBEsol and LDA, all on structures that PBEsol relaxed at 400 eV on 2×2×2 k-points. Each method has one self-consistent run on each cell, on 8 other inequivalent k-points, at 400 eV, with a Gaussian smearing of 0.1 eV and the PBE PAW datasets Al and Ir. The runs have no spin, and no moments were tried. A periodic cell conducts perfectly by itself, so each one's conductivity, as a mean over directions, was summed with an added scattering rate η of 0.1 to 0.5 eV (a Lorentzian's half width), and fitted to 1/(ρ + aη) + cη. The result is the cells' mean ρ, and the extrapolation is our own. The atoms are at rest, so it leaves out phonons, as well as grain boundaries, surfaces, spin–orbit coupling and localisation beyond the cell.", "structures found by": "Three supercells of different shapes each had 208 Ir sites. In each, 12 random Ir atoms were replaced by Al. Each cell was shaken and relaxed on the learned potential PET-MAD, and PBEsol then relaxed its atoms and its cell. The disorder is frozen in, and wasn't annealed. We didn't calculate whether the crystal would hold so much, or would hold it in this form, so a real film may instead have other defects, clusters or a second phase.", "our tests": "We compared about 680 of our results with about 3 defects for each 100 sites, in PBEsol, with the dilute limit by another method and program, which they needn't match exactly. In hosts with ample carriers, about 530 defects with no spin gave a median of 0.99 times that limit, with four fifths between 0.78 and 1.22 times, and all between 0.3 and 2.5. Another 70 weak scatterers, whose limit is under 5 µΩ·cm, gave 0.8 to 2.3 times, and 34 that were run with spin 0.2 to 1.9. In semimetals and other hosts with few carriers, 46 gave 0.1 to 3.3 times. That leaves out the cases that we call unresolved and ten whose guests lay in another place, and no larger amount was compared. The functionals share these errors, so their spread is no bound on them.", "lab check": "This method narrowly passed its lab check on crystals. r²SCAN (or PBEsol, for three with moments) was off by a factor of 1.32 on average, where our limit for passing is 1.35, against the measured residual resistivities of 21 crystals with 2 to 26% of vacancies or solutes. It gave 0.6 to 1.3 times the measured value, but 3.5 times for one nitride whose perfect crystal is unstable. It put in the right order all ten pairs that differ only in amount, and whose measured values differ by over 20%. None had interstitials or exchanged atoms, and none was of NiAl, TiN, Ru, Mo, Rh or Ir.", "doubts": ["Spin–orbit coupling, which these values lack, raised the resistivity of a lone defect of their sort by 15% in our other runs."], "results": {"r²SCAN": {"the residual resistivity, in µΩ·cm": 23.5, "the same from each cell alone, µΩ·cm": [23.5, 25.1, 21.9], "the same from η of 0.2 to 0.6 eV, µΩ·cm": 24.3, "the same for the perfect crystal, which should give zero, µΩ·cm": 0.1, "states at the Fermi level, per eV and atom": 0.83, "the perfect crystal's states there": 0.81}, "PBEsol": {"the residual resistivity, in µΩ·cm": 23.5, "the same from each cell alone, µΩ·cm": [23.5, 25.3, 21.8], "the same from η of 0.2 to 0.6 eV, µΩ·cm": 24.3, "the same for the perfect crystal, which should give zero, µΩ·cm": 0.1, "states at the Fermi level, per eV and atom": 0.87, "the perfect crystal's states there": 0.84}, "LDA": {"the residual resistivity, in µΩ·cm": 23.3, "the same from each cell alone, µΩ·cm": [23.3, 25.0, 21.7], "the same from η of 0.2 to 0.6 eV, µΩ·cm": 24.1, "the same for the perfect crystal, which should give zero, µΩ·cm": 0.1, "states at the Fermi level, per eV and atom": 0.87, "the perfect crystal's states there": 0.84}}, "the methods' range, as % of their mean": 1, "the resistivity over the number of defects for each 100 of all the sites, µΩ·cm": {"r²SCAN": 4.1, "PBEsol": 4.1, "LDA": 4.0}, "each element's rough share of the states at the Fermi level within the atoms' spheres, in r²SCAN, %": {"Ir": 100, "Al": 0}, "the relaxed cells, in PBEsol": {"density, g/cm³": 21.6, "the perfect crystal's density, g/cm³": 22.6, "swelling over the perfect crystal with as many sites, % by volume (unsure by 0.5 points or more)": -0.2, "the largest principal strain of any cell against the perfect crystal, at equal volumes, % (unsure by up to 2 points)": 0.1, "rms move of the atoms from their sites, Å": 0.02, "shortest and typical distance from an atom of the first element to the nearest of the second, Å": {"Al–Al": [2.8, 3.46], "Al–Ir": [2.62, 2.68], "Ir–Ir": [2.66, 2.69]}}, "the first cell": {"vectors, Å": [[3.835, -9.577, 9.584], [3.826, -7.66, -11.496], [13.412, 5.748, 0.006]], "atoms, Å": [["Al", 17.22, -11.49, -1.9], ["Al", 9.59, -7.68, -5.75], ["Al", 11.48, -11.44, -0.06], ["Al", 15.32, -7.67, 0.0], ["Al", 13.49, -11.45, 1.95], ["Al", 7.63, -3.88, -7.63], ["Al", 5.72, -9.56, -3.83], ["Al", 15.34, -0.01, -3.81], ["Al", 15.32, 0.0, -0.01], ["Al", 7.67, -1.92, -1.91], ["Al", 7.64, -3.83, 3.8], ["Al", 9.62, -3.82, 5.8], ["Ir", 17.23, -3.83, -9.57], ["Ir", 17.24, -5.75, -7.66], ["Ir", 17.26, -7.64, -5.75], ["Ir", 15.33, -11.5, -3.83], ["Ir", 17.24, -9.57, -3.82], ["Ir", 19.17, -7.66, -3.82], ["Ir", 15.32, -13.41, -1.9], ["Ir", 19.14, -9.58, -1.9], ["Ir", 11.49, -5.73, -9.57], ["Ir", 13.4, -3.83, -9.57], ["Ir", 15.32, -1.91, -9.57], ["Ir", 9.57, -9.58, -7.68], ["Ir", 11.48, -7.68, -7.66], ["Ir", 13.4, -5.76, -7.65], ["Ir", 15.32, -3.84, -7.68], ["Ir", 9.58, -11.48, -5.74], ["Ir", 11.51, -9.6, -5.76], ["Ir", 13.4, -7.67, -5.75], ["Ir", 15.33, -5.74, -5.73], ["Ir", 17.25, -3.83, -5.74], ["Ir", 9.59, -13.41, -3.83], ["Ir", 11.5, -11.49, -3.82], ["Ir", 13.41, -9.56, -3.82], ["Ir", 15.32, -7.67, -3.82], ["Ir", 17.25, -5.74, -3.82], ["Ir", 9.56, -15.31, -1.9], ["Ir", 11.49, -13.41, -1.91], ["Ir", 13.42, -11.49, -1.91], ["Ir", 15.33, -9.57, -1.91], ["Ir", 17.24, -7.67, -1.9], ["Ir", 15.33, -11.47, -0.01], ["Ir", 17.24, -9.57, 0.02], ["Ir", 19.16, -7.66, 0.02], ["Ir", 5.73, -7.66, -9.59], ["Ir", 7.65, -5.74, -9.57], ["Ir", 9.48, -3.73, -9.49], ["Ir", 5.75, -9.57, -7.65], ["Ir", 7.67, -7.64, -7.64], ["Ir", 9.59, -5.74, -7.66], ["Ir", 11.49, -3.85, -7.67], ["Ir", 13.39, -1.91, -7.66], ["Ir", 15.32, 0.01, -7.65], ["Ir", 5.75, -11.5, -5.75], ["Ir", 7.67, -9.58, -5.75], ["Ir", 11.48, -5.75, -5.74], ["Ir", 13.41, -3.83, -5.75], ["Ir", 15.32, -1.93, -5.74], ["Ir", 7.64, -11.47, -3.83], ["Ir", 9.57, -9.57, -3.85], ["Ir", 11.47, -7.66, -3.85], ["Ir", 13.41, -5.75, -3.82], ["Ir", 15.34, -3.83, -3.83], ["Ir", 7.66, -13.4, -1.92], ["Ir", 9.56, -11.5, -1.91], ["Ir", 11.49, -9.57, -1.93], ["Ir", 13.42, -7.64, -1.9], ["Ir", 15.34, -5.74, -1.91], ["Ir", 17.24, -3.83, -1.9], ["Ir", 7.65, -15.33, 0.01], ["Ir", 9.57, -13.4, 0.01], ["Ir", 13.42, -9.56, 0.01], ["Ir", 17.24, -5.75, 0.0], ["Ir", 15.34, -9.56, 1.92], ["Ir", 17.25, -7.64, 1.93], ["Ir", 3.82, -7.67, -7.64], ["Ir", 5.76, -5.75, -7.67], ["Ir", 5.75, -7.68, -5.75], ["Ir", 7.65, -5.77, -5.73], ["Ir", 9.56, -3.84, -5.75], ["Ir", 11.51, -1.92, -5.75], ["Ir", 13.42, 0.01, -5.74], ["Ir", 7.65, -7.67, -3.82], ["Ir", 9.58, -5.74, -3.83], ["Ir", 11.49, -3.84, -3.82], ["Ir", 13.43, -1.9, -3.82], ["Ir", 5.75, -11.49, -1.92], ["Ir", 7.66, -9.56, -1.92], ["Ir", 9.58, -7.66, -1.93], ["Ir", 11.51, -5.78, -1.92], ["Ir", 13.39, -3.83, -1.91], ["Ir", 15.32, -1.93, -1.91], ["Ir", 7.68, -11.48, 0.0], ["Ir", 9.59, -9.57, 0.01], ["Ir", 11.51, -7.68, 0.01], ["Ir", 13.42, -5.76, 0.01], ["Ir", 15.31, -3.84, 0.03], ["Ir", 7.67, -13.41, 1.92], ["Ir", 9.61, -11.51, 1.91], ["Ir", 11.52, -9.61, 1.9], ["Ir", 13.41, -7.67, 1.92], ["Ir", 15.33, -5.75, 1.92], ["Ir", 17.25, -3.83, 1.92], ["Ir", 13.42, -9.55, 3.86], ["Ir", 15.33, -7.66, 3.83], ["Ir", 17.24, -5.75, 3.83], ["Ir", 3.83, -5.75, -5.74], ["Ir", 5.74, -3.83, -5.74], ["Ir", 7.68, -1.92, -5.76], ["Ir", 3.82, -7.65, -3.82], ["Ir", 5.74, -5.75, -3.84], ["Ir", 7.65, -3.83, -3.84], ["Ir", 9.57, -1.92, -3.84], ["Ir", 11.49, 0.0, -3.84], ["Ir", 13.42, 1.91, -3.82], ["Ir", 5.73, -7.66, -1.91], ["Ir", 7.65, -5.74, -1.91], ["Ir", 9.57, -3.82, -1.91], ["Ir", 11.5, -1.91, -1.92], ["Ir", 13.4, 0.0, -1.91], ["Ir", 5.76, -9.59, 0.0], ["Ir", 7.65, -7.66, -0.01], ["Ir", 9.59, -5.74, 0.0], ["Ir", 11.49, -3.83, 0.0], ["Ir", 13.41, -1.91, 0.0], ["Ir", 5.76, -11.49, 1.92], ["Ir", 7.67, -9.57, 1.92], ["Ir", 9.58, -7.66, 1.92], ["Ir", 11.49, -5.75, 1.94], ["Ir", 13.41, -3.83, 1.92], ["Ir", 15.33, -1.91, 1.92], ["Ir", 7.67, -11.49, 3.83], ["Ir", 9.59, -9.58, 3.83], ["Ir", 11.49, -7.66, 3.84], ["Ir", 13.41, -5.75, 3.84], ["Ir", 15.33, -3.83, 3.86], ["Ir", 13.42, -7.67, 5.76], ["Ir", 15.32, -5.73, 5.76], ["Ir", 17.26, -3.83, 5.75], ["Ir", 1.92, -3.84, -5.73], ["Ir", 3.81, -3.84, -3.83], ["Ir", 5.75, -1.9, -3.81], ["Ir", 7.65, 0.0, -3.82], ["Ir", 3.83, -5.75, -1.91], ["Ir", 5.74, -3.83, -1.91], ["Ir", 9.59, 0.0, -1.92], ["Ir", 11.51, 1.93, -1.91], ["Ir", 13.4, 3.82, -1.91], ["Ir", 3.83, -7.67, -0.01], ["Ir", 5.75, -5.74, 0.02], ["Ir", 7.67, -3.83, 0.01], ["Ir", 9.59, -1.93, 0.0], ["Ir", 11.49, 0.0, 0.02], ["Ir", 13.43, 1.9, 0.0], ["Ir", 5.75, -7.67, 1.92], ["Ir", 7.66, -5.76, 1.92], ["Ir", 9.58, -3.83, 1.93], ["Ir", 11.5, -1.91, 1.94], ["Ir", 13.42, 0.0, 1.91], ["Ir", 5.74, -9.58, 3.84], ["Ir", 7.67, -7.64, 3.84], ["Ir", 9.56, -5.72, 3.85], ["Ir", 11.49, -3.83, 3.84], ["Ir", 13.4, -1.91, 3.84], ["Ir", 15.34, -0.01, 3.81], ["Ir", 5.76, -11.49, 5.74], ["Ir", 7.67, -9.56, 5.76], ["Ir", 9.59, -7.65, 5.75], ["Ir", 11.5, -5.75, 5.76], ["Ir", 13.4, -3.83, 5.77], ["Ir", 15.32, -1.92, 5.75], ["Ir", 11.5, -7.67, 7.67], ["Ir", 13.41, -5.75, 7.67], ["Ir", 15.32, -3.82, 7.68], ["Ir", 1.93, -3.81, -1.92], ["Ir", 3.85, -1.91, -1.91], ["Ir", 5.74, 0.02, -1.91], ["Ir", 3.81, -3.84, -0.01], ["Ir", 5.76, -1.91, -0.01], ["Ir", 7.66, 0.0, -0.01], ["Ir", 9.58, 1.92, 0.0], ["Ir", 11.48, 3.85, 0.0], ["Ir", 3.83, -5.75, 1.91], ["Ir", 5.74, -3.84, 1.9], ["Ir", 7.66, -1.91, 1.91], ["Ir", 9.59, 0.01, 1.9], ["Ir", 11.5, 1.93, 1.92], ["Ir", 3.83, -7.67, 3.82], ["Ir", 5.75, -5.74, 3.84], ["Ir", 9.56, -1.93, 3.84], ["Ir", 11.49, 0.01, 3.85], ["Ir", 5.74, -7.66, 5.75], ["Ir", 7.67, -5.72, 5.74], ["Ir", 11.5, -1.91, 5.76], ["Ir", 5.74, -9.59, 7.67], ["Ir", 7.65, -7.65, 7.67], ["Ir", 9.59, -5.76, 7.68], ["Ir", 1.91, -1.92, 0.0], ["Ir", 3.84, 0.0, 0.0], ["Ir", 5.74, 1.92, 0.03], ["Ir", 1.92, -3.83, 1.92], ["Ir", 3.82, -1.91, 1.93], ["Ir", 5.75, 0.01, 1.92], ["Ir", 3.85, -3.83, 3.83], ["Ir", 3.83, -5.75, 5.75], ["Ir", 3.83, -7.66, 7.67], ["Ir", 17.25, -3.83, 9.59]]}, "run_times": ["relaxations with the learned potential PET-MAD, and not DFT, 4 runs (208 atoms): 26 to 36 s each on 4 vCPUs (AMD EPYC).", "PBEsol relaxation, in VASP, 4 runs (208 atoms): 1,807 to 3,031 s each on 32 vCPUs (AMD EPYC, Intel Xeon).", "r²SCAN single point with optical matrix elements, in VASP, 6 runs (208 atoms): 3,081 to 9,455 s each on 32 vCPUs (AMD EPYC, Intel Xeon).", "PBEsol single point with optical matrix elements, in VASP, 6 runs (208 atoms): 2,370 to 5,459 s each on 32 vCPUs (AMD EPYC).", "LDA single point with optical matrix elements, in VASP, 6 runs (208 atoms): 1,721 to 7,428 s each on 32 vCPUs (AMD EPYC, Intel Xeon)."]}